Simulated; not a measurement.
{"formula": "CmZnAsO", "space_group": "P4/nmm", "property": "orbital make-up of the electronic states", "method": {"name": "r²SCAN, with Löwdin's projections of the states", "program": "our DFT code", "known_error": "In our tests on 61 crystals, our DFT code and VASP agreed within 0.05 eV on a centre and 1 point on a share nine times in ten, but another choice of orbitals often changes a share by 10 to 60% of itself, and typically moves a centre by 0.1 eV, or by 0.3 for an early metal's d and 0.7 for a metal's p."}, "notes": ["Our DFT code projects the states on free atoms' orbitals, made orthogonal by Löwdin's method, and our own script averages over energy, so counts and shares are approximate.", "A shell's centre is the mean energy of the middle 80% of its filled states, over all its element's atoms, and its marks are the means around their 10% and 90% points. Its count includes its share of the bonds, so a formally empty shell has one too.", "What a shell has below the lowest energy that is counted, as in the 2s bands of N, O and F, is left out, so its count can be short.", "In our tests against measurement (in arXiv:1505.05245 and arXiv:2007.11150), r²SCAN put the d states of Zn and Cd 1.6 to 3.2 eV too high.", "Energies are from the valence-band top, and states are counted down to −12 eV, or −17 for Zn 3d and As 4s. A shell may have gaps between its marks, so its centre is a mean and needn't be a level. Weight in a distant band can pull a mark far out, and the centre too.", "In reality the 5f states of Cm are much changed by spin–orbit coupling and by correlation, which are left out, so their figures are only a rough guide.", "The shares of the highest filled and the lowest empty state are means over any states that are degenerate with them. Those within 0.3 eV can differ, since a flatter band nearby can outweigh that state.", "The d shell of Cm is wide enough to take in part of the neighbours' states, so its weight in the filled states can be too high.", "The remaining notes are on the crystal's structure and ground state.", "Nearly all the compounds of Cm from which the hull is built are copies of like elements' compounds, so a missing competing phase is likelier than usual.", "The gap in r²SCAN is typically 20 to 30% too narrow, by our tests.", "With spin–orbit coupling a gap in r²SCAN is usually too narrow, so it needn't be nearer the real one than the gap without.", "r²SCAN can choose the wrong magnetic order, or give one to a crystal that really has none."], "caution": "Some of these results are doubtful; see the notes after them.", "values": {"filled_shells": {"Cm 6d": {"electrons_per_atom": 1.4, "centre_eV": -4.39, "lower_mark_eV": -8.1, "upper_mark_eV": -1.9}, "Cm 5f": {"electrons_per_atom": 7.1, "centre_eV": -2.76, "lower_mark_eV": -4.0, "upper_mark_eV": -2.1}, "Zn 3d": {"electrons_per_atom": 10.0, "centre_eV": -7.49, "lower_mark_eV": -7.8, "upper_mark_eV": -7.1}, "As 4s": {"electrons_per_atom": 1.7, "centre_eV": -10.83, "lower_mark_eV": -12.0, "upper_mark_eV": -5.6}, "As 4p": {"electrons_per_atom": 4.4, "centre_eV": -2.7, "lower_mark_eV": -5.8, "upper_mark_eV": -0.8}, "O 2p": {"electrons_per_atom": 4.8, "centre_eV": -4.33, "lower_mark_eV": -5.4, "upper_mark_eV": -2.2}}, "shares_within_0.3_eV_of_the_valence_band_top_percent": {"As 4p": 81, "Cm 6d": 6, "Zn 3d": 4, "O 2p": 4, "Cm 5f": 3, "the rest": 3}, "shares_within_0.3_eV_of_the_conduction_band_bottom_percent": {"Cm 5f": 20, "Cm 6d": 16, "As 4p": 2, "As 4s": 1, "O 2p": 1, "Zn 3d": 1, "the rest": 59}, "shares_of_the_highest_filled_state_percent": {"As 4p": 83, "O 2p": 5, "Cm 6d": 5, "Zn 3d": 4, "Cm 5f": 2, "the rest": 2}, "shares_of_the_lowest_empty_state_percent": {"Cm 5f": 18, "Cm 6d": 17, "Zn 3d": 1, "the rest": 65}}, "structure": {"origin_choice": 2, "cell": {"a": 3.996, "c": 8.968}, "sites": [["Cm", "2c", 0.25, 0.25, 0.3684], ["Zn", "2a", 0.75, 0.25, 0], ["As", "2c", 0.25, 0.25, 0.8241], ["O", "2b", 0.75, 0.25, 0.5]], "relaxed_in": "r²SCAN", "starting_structure": "a calculated one, made by putting other elements into a structure from the Materials Project or the Crystallography Open Database, with its cell estimated from like compounds, by learned potentials and a fit to DFT's volumes"}, "ground_state": {"method": "r²SCAN", "program": "our DFT code", "energy_above_hull_meV_per_atom": 0, "magnetic_order": "antiferromagnetic"}, "notes_on_the_results": {"notes": ["The rest of the states lies in shells that aren't named, such as most elements' outer s, or in no orbital, as between the atoms. At the conduction-band bottom it is so large that the named shells are a poor description. Most metals' empty p shells aren't projected on, so their neighbours' counts and shares take in part of that weight."]}, "run_times": {"this_property": ["Our DFT code, r²SCAN single point with density of states (8 atoms, 147 k-points, 1,372-point k-mesh for the density of states, spin-polarised): 71 s on 16 vCPUs (Intel Xeon)."]}}